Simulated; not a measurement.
{"formula": "Ba3Nb2O2(PO4)4", "space_group": "P-1", "property": "point defect", "of": {"defect": "Mo on Nb's site"}, "method": {"name": "r²SCAN supercell at one k-point, searched from several starting structures in PBEsol, corrected for its size, and set against HSE06's band edges", "program": "VASP 6.6.1, with our DFT code for the band edges and the permittivity, and pydefect 0.10.1 for the correction", "known_error": "Twenty donors' levels were 0.15 eV from measured ones on average, but the seven deeper than 0.1 eV were 0.4 off and the worst 1.4; formation energies were 0.5 eV off for Schottky and Frenkel pairs, nearly all in halides, and a like calculation of neutral oxygen vacancies was 0.8 eV off."}, "notes": ["Charges from +1 to −1 were calculated, in a supercell of 81 atoms whose images lie 11.1 Å apart. There, at one mean-value k-point, away from Γ, VASP relaxed ten defect structures with PBEsol, and then, with r²SCAN, the best at each charge that the defect held. A relaxation stops, often at its first step in the second functional, once it is predicted to gain under 4 meV more in the first or 8 meV in the second, and that gain is counted. One that runs out of steps may have up to 50 meV left. The size correction (after Kumagai and Oba) uses a static permittivity of 8.2 to 12.4 by axis.", "Only the nearest neighbours are listed, so longer bonds may be left out.", "The remaining notes are on the crystal's structure and ground state.", "In a wide-gap oxide of Ti, V, Nb, Ta, Mo or W, the gap in r²SCAN is typically 0 to 15% below the measured edge of absorption, by our tests."], "caution": "Some of these results are doubtful; see the notes after them.", "structure": {"cell": {"a": 4.943, "b": 8.986, "c": 9.564, "alpha": 87.42, "beta": 79.97, "gamma": 78.92}, "sites": [["Ba", "1a", 0, 0, 0], ["Ba", "2i", 0.5056, 0.7706, 0.4067], ["Nb", "2i", 0.2339, 0.6162, 0.7714], ["P", "2i", 0.2034, 0.6306, 0.1396], ["P", "2i", 0.3188, 0.1232, 0.2793], ["O", "2i", 0.034, 0.7525, 0.2406], ["O", "2i", 0.0462, 0.1871, 0.2169], ["O", "2i", 0.0652, 0.4902, 0.1396], ["O", "2i", 0.249, 0.0676, 0.4304], ["O", "2i", 0.232, 0.5691, 0.5956], ["O", "2i", 0.2558, 0.6919, 0.9878], ["O", "2i", 0.4677, 0.2608, 0.2865], ["O", "2i", 0.4881, 0.5718, 0.1913], ["O", "2i", 0.4935, 0.0011, 0.1797]], "relaxed_in": "r²SCAN", "starting_structure": "a measured one from the Crystallography Open Database"}, "values": {"stable_charges": null, "transition_levels": null}, "ground_state": {"method": "r²SCAN", "program": "our DFT code", "energy_above_hull_meV_per_atom": 0, "magnetic_order": "none"}, "notes_on_the_results": {"notes": ["The band edges are HSE06's, by our DFT code, 4.9 eV apart. Aligned by the mean electrostatic potential, HSE06's valence-band top lies 0.80 eV below r²SCAN's, and its conduction-band bottom 0.44 eV above r²SCAN's, whose gap is 3.66 eV with the supercell's settings. Unless it is said below, a deep level stays put while those edges move, so its depth changes by that edge's shift.", "The defect's levels aren't settled, since at a charge of −1 a run didn't finish or didn't settle.", "The study goes on without counting those runs of the defect, so none of the numbers below is settled. As the Fermi level rises through the gap, the defect's charge goes from +1 to 0, then −1. (+1/0) lies 2.43 eV above the valence-band top and 2.46 eV below the conduction-band bottom. (0/−1) lies 4.55 eV above the valence-band top and 0.34 eV below the conduction-band bottom. A missing state could only deepen the donor level.", "At a charge of +1, it has 5 O at 1.70 to 1.95 Å, where Nb had 5 O at 1.75 to 2.02 Å. At a charge of 0, with one unpaired electron and 82% of the atoms' spin on one Mo, it has 5 O at 1.70 to 2.02 Å, where Nb had 5 O at 1.75 to 2.02 Å. At a charge of −1, it has 5 O at 1.71 to 2.08 Å, where Nb had 5 O at 1.75 to 2.02 Å.", "Formation energy, not settled: −0.46 eV with the Fermi level in mid-gap (−2.90 eV at the valence-band top and −0.80 eV at the conduction-band bottom), under the conditions of growth that favour the defect most, with chemical potentials, counted from the elements at 0 K, of −1.90 eV for Mo and −4.73 eV for Nb, in equilibrium with solid Ba₂P₂O₇ from the Materials Project, solid NbO(PO₄) from the Materials Project, solid MoO₂ from the Materials Project and solid BaMoO₄ from the Materials Project. Where the energy is below zero, the defect would form until it had moved the Fermi level.", "At a charge of +1 the defect can capture an electron from the conduction-band bottom, which frees 2.46 eV. Its luminescence isn't settled, since its levels aren't, so these numbers are only for information. The atoms then move, by 2.0 amu^½ Å in mass-weighted distance, and give 1.06 eV to phonons, so the emission peaks at 1.40 eV. Of that relaxation, 0.43 eV is the correction for the cell's size, mostly for the ions' polarisation beyond it. The motion and its forces are only those within the cell. By the forces that set off that motion, the phonons' mean energy is 103 meV, and so the Huang–Rhys factor is 10. That makes the band 0.78 eV wide at half its height in the cold, and 0.79 eV at 300 K. The two states' parabolas cross 0.47 eV up, which is the classical barrier to capture without light. Any error in HSE06's gap passes into these energies.", "At a charge of −1 at least one starting structure didn't settle, or rearranged the whole cell, and is left out. Where Mo has a partly filled d or f shell, its levels are less sure, since r²SCAN misplaces such a shell."]}, "run_times": {"this_property": ["Our DFT code, r²SCAN single point (27 atoms, 24 k-points): 17 s on 4 vCPUs (AMD EPYC).", "Our DFT code, HSE06 single point with band energies (27 atoms, 16 k-points, bands at 1 k-point): 2.6 min on 16 vCPUs (AMD EPYC).", "Our DFT code, r²SCAN single point with band energies (27 atoms, 54 k-points, bands at 4 k-points): 11 s on 16 vCPUs (AMD EPYC).", "Our DFT code, r²SCAN DFPT Γ-point phonons, permittivity and Born charges with their ground state (27 atoms, 24 k-points, further k-points of its own for the field's response): 68 s on 16 vCPUs (AMD EPYC).", "pydefect, finite-size charge corrections, 10 runs: 2 to 3 s each on 4 vCPUs (AMD EPYC), summing to 23 s.", "Its runs, timed or not, include those on the perfect crystal, and any on an element, but not those behind its hull of competing phases."]}}